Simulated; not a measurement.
{"series": "On the (110) face of a rutile difluoride, a metal atom takes 1 Br in exchange for the surface's halide", "what_changes": "the compound", "about": "These values are gathered from the members' own records, and the series may have further members that aren't given here. A pair of members is compared in the methods that have both. The methods disagree on it if two put it in opposite orders, each by more than any stated margin, and it's otherwise too close to tell if one is within that margin. Signs are counted likewise. A percentage is null where the mean size is within the margin. Agreement between methods doesn't show that they're right.", "quantities": [{"quantity": "the energy of the whole removal from this site, in eV", "methods_and_checks": ["A model of a step in thermal atomic layer etching. Materials and reagents are varied systematically, so this pair needn't be a known or workable etch. Each value is the energy of its equation's right side less the left, so a large positive one is a very unfavourable step. What isn't in square brackets is a gas. Each gas is the one written molecule, though some would condense or form dimers, as those of Al and Ga do strongly. Plane-wave PAW DFT, with no zero-point terms. Learned potentials proposed the structures, r²SCAN+rVV10 converged them, and any other method is a single point on those. RPBE has no dispersion term, so can put a state that dispersion binds, as it does a large adsorbed molecule, far too high. This sort missed our check against the temperatures at which chlorosilanes and TiCl₄ begin to etch fluoride powders, which tests only an order. Over 17 cases, the energy of an atom's whole removal from one flat face in r²SCAN+rVV10 put 28 of 38 like pairs (74%) in the measured order, where the mark was 75% and chance gives 50%. Those cases rest on seven slabs, and no other ligand or sort of surface was tested. With two or more ligands on the atom, one search alone can miss a far lower form. "], "members": [{"member": "MgF₂", "note": "[surface] + HBr → [vacancy] + MgFBr + HF. In r²SCAN+rVV10 the vacancy can heal by 1.0 eV.", "r²SCAN+rVV10": 5.9, "HSE06-D3(BJ)": 5.57, "rev-vdW-DF2": 5.2, "RPBE": 4.1, "ωB97M-V": 5.64}, {"member": "NiF₂", "note": "[surface] + HBr → [vacancy] + NiFBr + HF. In r²SCAN+rVV10 the vacancy can heal by 0.9 eV. HSE06-D3(BJ) and rev-vdW-DF2 are less sure here.", "r²SCAN+rVV10": 4.8, "HSE06-D3(BJ)": 4.33, "rev-vdW-DF2": 3.27, "RPBE": 1.93, "ωB97M-V": 4.81}, {"member": "ZnF₂", "note": "[surface] + HBr → [vacancy] + ZnFBr + HF. In r²SCAN+rVV10 the vacancy can heal by 0.7 eV.", "r²SCAN+rVV10": 3.19, "HSE06-D3(BJ)": 2.67, "rev-vdW-DF2": 2.31, "RPBE": 1.03, "ωB97M-V": 2.99}], "agreement": {"margin": 0.03, "all methods but RPBE": {"on_each_member's_sign": {"agree": 3, "disagree": 0}, "on_each_pair's_order": {"agree": 3, "disagree": 0}}, "all methods": {"on_each_member's_sign": {"agree": 3, "disagree": 0}, "on_each_pair's_order": {"agree": 3, "disagree": 0}}, "HSE06-D3(BJ) against r²SCAN+rVV10": {"on_each_member's_sign": {"agree": 3, "disagree": 0}, "on_each_pair's_order": {"agree": 3, "disagree": 0}, "mean_difference": -0.44, "mean_absolute_difference_as_percent_of_the_mean_size": 9.5, "mean_absolute_difference_in_changes_between_members_as_percent_of_their_mean_size": 7.0}, "rev-vdW-DF2 against r²SCAN+rVV10": {"on_each_member's_sign": {"agree": 3, "disagree": 0}, "on_each_pair's_order": {"agree": 3, "disagree": 0}, "mean_difference": -1.04, "mean_absolute_difference_as_percent_of_the_mean_size": 22.4, "mean_absolute_difference_in_changes_between_members_as_percent_of_their_mean_size": 30.6}, "ωB97M-V against r²SCAN+rVV10": {"on_each_member's_sign": {"agree": 3, "disagree": 0}, "on_each_pair's_order": {"agree": 3, "disagree": 0}, "mean_difference": -0.15, "mean_absolute_difference_as_percent_of_the_mean_size": 3.4, "mean_absolute_difference_in_changes_between_members_as_percent_of_their_mean_size": 10.0}, "RPBE against r²SCAN+rVV10": {"on_each_member's_sign": {"agree": 3, "disagree": 0}, "on_each_pair's_order": {"agree": 3, "disagree": 0}, "mean_difference": -2.28, "mean_absolute_difference_as_percent_of_the_mean_size": 49.2, "mean_absolute_difference_in_changes_between_members_as_percent_of_their_mean_size": 39.5}}}, {"quantity": "the energy of the whole removal from the bulk crystal, in eV", "methods_and_checks": ["A model of a step in thermal atomic layer etching. Materials and reagents are varied systematically, so this pair needn't be a known or workable etch. Each value is the energy of its equation's right side less the left, so a large positive one is a very unfavourable step. What isn't in square brackets is a gas. Each gas is the one written molecule, though some would condense or form dimers, as those of Al and Ga do strongly. Plane-wave PAW DFT, with no zero-point terms. Learned potentials proposed the structures, r²SCAN+rVV10 converged them, and any other method is a single point on those. RPBE has no dispersion term, so can put a state that dispersion binds, as it does a large adsorbed molecule, far too high. This sort missed our check against the temperatures at which chlorosilanes and TiCl₄ begin to etch fluoride powders, which tests only an order. Over 17 cases, the energy of an atom's whole removal from one flat face in r²SCAN+rVV10 put 28 of 38 like pairs (74%) in the measured order, where the mark was 75% and chance gives 50%. Those cases rest on seven slabs, and no other ligand or sort of surface was tested. With two or more ligands on the atom, one search alone can miss a far lower form. "], "members": [{"member": "MgF₂", "note": "[Mg's share of the crystal] + HBr → MgFBr + HF.", "r²SCAN+rVV10": 4.06, "HSE06-D3(BJ)": 3.86, "rev-vdW-DF2": 3.6, "RPBE": 2.77, "ωB97M-V": 3.87}, {"member": "NiF₂", "note": "[Ni's share of the crystal] + HBr → NiFBr + HF.", "r²SCAN+rVV10": 2.83, "HSE06-D3(BJ)": 2.51, "rev-vdW-DF2": 1.75, "RPBE": 0.84, "ωB97M-V": 2.82}, {"member": "ZnF₂", "note": "[Zn's share of the crystal] + HBr → ZnFBr + HF.", "r²SCAN+rVV10": 2.01, "HSE06-D3(BJ)": 1.66, "rev-vdW-DF2": 1.39, "RPBE": 0.48, "ωB97M-V": 1.86}], "agreement": {"margin": 0.03, "all methods but RPBE": {"on_each_member's_sign": {"agree": 3, "disagree": 0}, "on_each_pair's_order": {"agree": 3, "disagree": 0}}, "all methods": {"on_each_member's_sign": {"agree": 3, "disagree": 0}, "on_each_pair's_order": {"agree": 3, "disagree": 0}}, "HSE06-D3(BJ) against r²SCAN+rVV10": {"on_each_member's_sign": {"agree": 3, "disagree": 0}, "on_each_pair's_order": {"agree": 3, "disagree": 0}, "mean_difference": -0.29, "mean_absolute_difference_as_percent_of_the_mean_size": 9.8, "mean_absolute_difference_in_changes_between_members_as_percent_of_their_mean_size": 7.3}, "rev-vdW-DF2 against r²SCAN+rVV10": {"on_each_member's_sign": {"agree": 3, "disagree": 0}, "on_each_pair's_order": {"agree": 3, "disagree": 0}, "mean_difference": -0.72, "mean_absolute_difference_as_percent_of_the_mean_size": 24.3, "mean_absolute_difference_in_changes_between_members_as_percent_of_their_mean_size": 30.2}, "ωB97M-V against r²SCAN+rVV10": {"on_each_member's_sign": {"agree": 3, "disagree": 0}, "on_each_pair's_order": {"agree": 3, "disagree": 0}, "mean_difference": -0.117, "mean_absolute_difference_as_percent_of_the_mean_size": 3.9, "mean_absolute_difference_in_changes_between_members_as_percent_of_their_mean_size": 8.8}, "RPBE against r²SCAN+rVV10": {"on_each_member's_sign": {"agree": 3, "disagree": 0}, "on_each_pair's_order": {"agree": 3, "disagree": 0}, "mean_difference": -1.6, "mean_absolute_difference_as_percent_of_the_mean_size": 54.0, "mean_absolute_difference_in_changes_between_members_as_percent_of_their_mean_size": 34.1}}}, {"quantity": "the energy of the whole removal from this site by that reagent, in eV", "methods_and_checks": ["A model of a step in thermal atomic layer etching. Materials and reagents are varied systematically, so this pair needn't be a known or workable etch. Each value is the energy of its equation's right side less the left, so a large positive one is a very unfavourable step. What isn't in square brackets is a gas. Each gas is the one written molecule, though some would condense or form dimers, as those of Al and Ga do strongly. Plane-wave PAW DFT, with no zero-point terms. Learned potentials proposed the structures, r²SCAN+rVV10 converged them, and any other method is a single point on those. RPBE has no dispersion term, so can put a state that dispersion binds, as it does a large adsorbed molecule, far too high. This sort missed our check against the temperatures at which chlorosilanes and TiCl₄ begin to etch fluoride powders, which tests only an order. Over 17 cases, the energy of an atom's whole removal from one flat face in r²SCAN+rVV10 put 28 of 38 like pairs (74%) in the measured order, where the mark was 75% and chance gives 50%. Those cases rest on seven slabs, and no other ligand or sort of surface was tested. With two or more ligands on the atom, one search alone can miss a far lower form. "], "members": [{"member": "MgF₂", "note": "[surface] + SiBr₄ → [vacancy] + MgFBr + SiFBr₃. In r²SCAN+rVV10 the vacancy can heal by 1.0 eV.", "r²SCAN+rVV10": 5.35, "HSE06-D3(BJ)": 5.17, "rev-vdW-DF2": 4.72, "RPBE": 3.65, "ωB97M-V": 5.11}, {"member": "ZnF₂", "note": "[surface] + SiBr₄ → [vacancy] + ZnFBr + SiFBr₃. In r²SCAN+rVV10 the vacancy can heal by 0.7 eV.", "r²SCAN+rVV10": 2.64, "HSE06-D3(BJ)": 2.26, "rev-vdW-DF2": 1.83, "RPBE": 0.57, "ωB97M-V": 2.45}], "agreement": {"margin": 0.03, "all methods but RPBE": {"on_each_member's_sign": {"agree": 2, "disagree": 0}, "on_each_pair's_order": {"agree": 1, "disagree": 0}}, "all methods": {"on_each_member's_sign": {"agree": 2, "disagree": 0}, "on_each_pair's_order": {"agree": 1, "disagree": 0}}, "HSE06-D3(BJ) against r²SCAN+rVV10": {"on_each_member's_sign": {"agree": 2, "disagree": 0}, "on_each_pair's_order": {"agree": 1, "disagree": 0}, "mean_difference": -0.28, "mean_absolute_difference_as_percent_of_the_mean_size": 7.0, "mean_absolute_difference_in_changes_between_members_as_percent_of_their_mean_size": 7.4}, "rev-vdW-DF2 against r²SCAN+rVV10": {"on_each_member's_sign": {"agree": 2, "disagree": 0}, "on_each_pair's_order": {"agree": 1, "disagree": 0}, "mean_difference": -0.72, "mean_absolute_difference_as_percent_of_the_mean_size": 18.0, "mean_absolute_difference_in_changes_between_members_as_percent_of_their_mean_size": 6.6}, "ωB97M-V against r²SCAN+rVV10": {"on_each_member's_sign": {"agree": 2, "disagree": 0}, "on_each_pair's_order": {"agree": 1, "disagree": 0}, "mean_difference": -0.215, "mean_absolute_difference_as_percent_of_the_mean_size": 5.4, "mean_absolute_difference_in_changes_between_members_as_percent_of_their_mean_size": 1.8}, "RPBE against r²SCAN+rVV10": {"on_each_member's_sign": {"agree": 2, "disagree": 0}, "on_each_pair's_order": {"agree": 1, "disagree": 0}, "mean_difference": -1.89, "mean_absolute_difference_as_percent_of_the_mean_size": 47.2, "mean_absolute_difference_in_changes_between_members_as_percent_of_their_mean_size": 13.7}}}]}